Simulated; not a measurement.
{"formula": "RbTlSe3", "space_group": "Cmc2_1", "property": "orbital make-up of the electronic states", "method": {"name": "r²SCAN+rVV10, with Löwdin's projections of the states", "program": "our DFT code", "known_error": "In our tests on 61 crystals, our DFT code and VASP agreed within 0.05 eV on a centre and 1 point on a share nine times in ten, but another choice of orbitals often changes a share by 10 to 60% of itself, and typically moves a centre by 0.1 eV, or by 0.3 for an early metal's d and 0.7 for a metal's p."}, "notes": ["Our DFT code projects the states on free atoms' orbitals, made orthogonal by Löwdin's method, and our own script averages over energy, so counts and shares are approximate.", "A shell's centre is the mean energy of the middle 80% of its filled states, over all its element's atoms, and its marks are the means around their 10% and 90% points. Its count includes its share of the bonds, so a formally empty shell has one too.", "Energies are from the valence-band top, and states are counted down to −17 eV. A shell may have gaps between its marks, so its centre is a mean and needn't be a level. Weight in a distant band can pull a mark far out, and the centre too.", "The shares of the highest filled and the lowest empty state are means over any states that are degenerate with them. Those within 0.3 eV can differ, since a flatter band nearby can outweigh that state.", "The rest of the states lies in shells that aren't named, such as most elements' outer s, or in no orbital, as between the atoms. Most metals' empty p shells aren't projected on, so their neighbours' counts and shares take in part of that weight.", "These states are calculated without spin–orbit coupling, which would split Rb 4p, Se 4p and Tl 6p.", "The remaining notes are on the crystal's structure and ground state.", "Without spin–orbit coupling, a narrow gap in r²SCAN+rVV10 of a compound of Sb, Te, Hg or Tl can be too wide as well as too narrow."], "structure": {"cell": {"a": 7.549, "b": 10.608, "c": 7.731}, "sites": [["Rb", "4a", 0, 0.0711, 0], ["Tl", "4a", 0, 0.4001, 0.217], ["Se", "4a", 0, 0.2848, 0.658], ["Se", "8b", 0.2451, 0.3265, 0.8444]], "relaxed_in": "r²SCAN+rVV10", "starting_structure": "a calculated one, made by putting other elements into a structure from the Materials Project or the Crystallography Open Database and relaxing it with the learned potential PET-OMat"}, "values": {"filled_shells": {"Rb 4p": {"electrons_per_atom": 6.0, "centre_eV": -10.99, "lower_mark_eV": -11.3, "upper_mark_eV": -10.7}, "Tl 6s": {"electrons_per_atom": 1.9, "centre_eV": -4.6, "lower_mark_eV": -5.8, "upper_mark_eV": -1.1}, "Tl 6p": {"electrons_per_atom": 1.0, "centre_eV": null, "lower_mark_eV": null, "upper_mark_eV": -0.8}, "Se 4p": {"electrons_per_atom": 4.4, "centre_eV": -2.52, "lower_mark_eV": -6.1, "upper_mark_eV": -0.5}}, "shares_within_0.3_eV_of_the_valence_band_top_percent": {"Se 4p": 89, "Tl 6s": 4, "Tl 6p": 3, "the rest": 3}, "shares_within_0.3_eV_of_the_conduction_band_bottom_percent": {"Se 4p": 78, "Tl 6p": 3, "the rest": 18}, "shares_of_the_highest_filled_state_percent": {"Se 4p": 77, "Tl 6s": 15, "Tl 6p": 5, "the rest": 3}, "shares_of_the_lowest_empty_state_percent": {"Se 4p": 79, "Tl 6p": 2, "the rest": 19}}, "ground_state": {"method": "r²SCAN+rVV10", "program": "our DFT code", "energy_above_hull_meV_per_atom": 39, "magnetic_order": "none"}, "notes_on_the_results": {"notes": ["Part of Tl 6p lies far down, among the s bands, which pull its lower mark down to −13.5 eV, and can pull its centre too, which comes out at −3.74 eV, so neither is given as a value.", "The highest energy at which Rb 4p holds most of the states is −11.08 eV, with no empty range between that and the next filled states."]}, "run_times": {"this_property": ["Our DFT code, r²SCAN+rVV10 single point with density of states (10 atoms, 100 k-points, 567-point k-mesh for the density of states): 46 s on 16 vCPUs (Intel Xeon)."]}}